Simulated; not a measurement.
{"formula": "Pd4S", "space_group": "P-42_1c", "property": "dilute substitutional solute", "of": {"solute": "La", "on_the_site_of": "Pd"}, "method": {"name": "r²SCAN supercell, relaxed in a fixed cell and corrected for its strain", "program": "dft", "known_error": "In pure non-magnetic metals, plain r²SCAN missed 22 measured heats of solution by 0.13 eV on average and up to 0.5, 32 changes of volume by 0.6 Å³ and up to 3.8, with transition metals' the worst, and 18 bindings with a vacancy by 0.07 eV and up to 0.2, and all three heats at saturation were 0.3 to 0.7 eV too high; no compound was checked."}, "notes": ["One atom of La took the place of one of Pd in a supercell of 80 atoms that repeats every 11.2 Å, and the atoms were relaxed in the fixed cell."], "values": {"replaces": "Pd", "heat_of_solution_from_its_element_eV": -2.65, "chemical_potential_of_the_replaced_atom_for_that_heat_from_its_element_eV": -0.01, "heat_of_solution_at_saturation_eV": 2.01, "change_of_volume_Å3_per_solute_atom": 17.5}, "structure": {"cell": {"a": 5.15, "c": 5.617}, "sites": [["Pd", "8e", 0.1488, 0.2676, 0.3421], ["S", "2a", 0, 0, 0]], "relaxed_in": "r²SCAN", "starting_structure": "a calculated one from the Materials Project"}, "ground_state": {"method": "r²SCAN", "program": "dft", "energy_above_hull_meV_per_atom": 0, "magnetic_order": "none"}, "notes_on_the_results": {"notes": ["Its heat of solution on Pd is −2.65 eV, counted from double hcp La (space group P6_3/mmc), so dissolving it gives off heat. That is for the growth of the host that favours the solute most, with a chemical potential, counted from the element at 0 K, of −0.01 eV for Pd, in equilibrium with solid Pd₃S from the Materials Project. At saturation the heat on Pd is 2.01 eV, with chemical potentials, counted from the elements at 0 K, of −4.65 eV for La and 0.00 eV for Pd, in equilibrium with elemental Pd and solid La₂S₃ from the Materials Project. The higher the heat at saturation, the less dissolves there. The other elements' sites weren't calculated, and may be cheaper.", "Relaxing moves the nearest atoms: 2 S by 0.23 to 0.41 Å outwards; 2 Pd by up to 0.14 Å outwards. The La ends 0.33 Å off the site, and as nearest neighbours has 2 S at 2.79 to 2.90 Å and 11 Pd at 2.83 to 3.32 Å. By the cell's stress and the host's bulk modulus, each atom of La would swell the crystal by 17.5 Å³, or 117% of a mean atom's volume. For the fixed cell's strain, 0.09 eV has been taken off its energy there. For a large misfit, larger cells changed the heats by up to 0.2 eV in our three tests, and may change them by more. This state has no moments, and no run started with one on the solute.", "No site between the atoms was calculated. The cell was relaxed again after the La had been pushed 0.3 Å off its place, so that no symmetry could hold it. That gained no more than 0.02 eV. A lower form may still have been missed. Zero-point motion and the entropy of vibrations are left out."]}, "run_times": {"this_property": ["Choice of a supercell: 3 s on 16 vCPUs (AMD EPYC).", "r²SCAN single point (10 atoms, 1,000 k-points): 41 s on 4 vCPUs (AMD EPYC).", "r²SCAN single point, 2 runs (10 atoms, 1,000 k-points): 34 to 40 s each on 4 vCPUs (AMD EPYC).", "r²SCAN single point, 2 runs (80 atoms): 4.3 min (3×3×3 k-mesh, spin-polarised) and 8.9 min (5×5×5 k-mesh) on 16 vCPUs (AMD EPYC).", "r²SCAN relaxation in a fixed cell, 3 runs (80 atoms, 3×3×3 k-mesh): from 3.5 min (4 steps) to 4.2 min (6 steps) on 16 vCPUs (AMD EPYC), summing to 11 min.", "Together these used 6.7 vCPU-hours.", "Its runs, timed or not, include those on the perfect crystal, but not any shared ones behind its elements' energies and its competing phases."]}}